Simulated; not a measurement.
{"material": "amorphous Ti₅₂Si₃₀La₁₈ oxide", "family": "optical oxide films and glasses", "design": {"base": "Ti", "second": "Si", "second_percent": 30, "third": "La", "third_percent": 18, "fourth": null, "fourth_percent": 0}, "nominal_atomic_percent": {"La": 6.19, "O": 65.64, "Si": 10.31, "Ti": 17.87}, "method": "One cell of this glass, which learned potentials quenched from the melt and DFT then relaxed. One cell's values scatter about the glass's. Springs kept the hot anions from pairing. So fast a quench leaves more disorder than a real glass has, and the composition may really crystallise or unmix. VASP then calculated the cells in r²SCAN+rVV10 at one k-point, without spin. A cell counts as relaxed if no force is over 0.15 eV/Å. A learned potential proposes how the ions follow a strain or a field, and directions in which it slides are pinned. That can leave one cell's modulus a fifth too high. The moduli are Voigt's averages, an upper bound. Neighbours are counted within 1.32 times the cation's usual distance to its three nearest anions, and their means are over the cations. The mean bond length averages each kind of bond's median. The formation energy is from the elements' crystals and molecules, whose runs had their own cutoff and k-meshes, with no correction. The electrons' responses are plain r²SCAN's. The spectrum is of independent electrons on a finer mesh, with the empty bands raised by HSE06's shift. Tauc's line is fitted where α is 30,000 to 200,000 per cm, and no gap is given where it ends well below the cells' lowest transitions. The index is at 633 nm, from ε∞ in a finite field, with that spectrum's dispersion.", "check_against_measurements": {"summary": "Against measurements on dense films and bulk glasses of oxides and oxynitrides, this method's mean error, and its root-mean-square error in a change, were: density 1% low and 5% (45 cases); Young's modulus 18% low and 21% (29 cases); index 1% high and 3% (34 cases); dielectric constant κ 3% low and 37% (76 cases); Tauc gap 13% low and 23% (31 cases, and 1 with no value). Over amorphous materials of all sorts, they were 1% high and 2% for 50 bond lengths, and 1% high and 13% for 53 coordination numbers. No formation energy or thermal conductivity was compared.", "properties": {"density": {"bar": "met", "least_change_taken_as_resolved": "12%"}, "Young's modulus": {"bar": "missed, with an error in a change of 21% (23% among films), against a bar of 11% and 64% for predicting no change", "least_change_taken_as_resolved": "26%"}, "refractive index": {"bar": "missed, with an error in a change of 4.1% among films, against a bar of 3.5% and 19% for predicting no change", "least_change_taken_as_resolved": "7%"}, "dielectric constant κ": {"bar": "missed, with an error in a change of 37% (45% among films), against a bar of 15% and 90% for predicting no change", "least_change_taken_as_resolved": "57%"}, "Tauc gap": {"bar": "missed, with an error in a change of 23%, against a bar of 9% and 39% for predicting no change", "least_change_taken_as_resolved": "26%"}, "mean bond length": {"bar": "missed, with an error in a change of 2.7% among films, against a bar of 2% and 22% for predicting no change", "least_change_taken_as_resolved": "4%"}, "mean coordination number": {"bar": "missed, with an error in a change of 13% (15% among films), against a bar of 10% and 69% for predicting no change", "least_change_taken_as_resolved": "17%"}}}, "atoms_in_the_cell": {"La": 6, "O": 65, "Si": 10, "Ti": 18}, "density_g_per_cm3": 4.079, "youngs_modulus_gpa": 91.068, "mean_coordination": 5.471, "mean_bond_length_angstrom": 2.043, "formation_energy_ev_per_atom": -3.282, "static_dielectric_constant": 18.949, "refractive_index": 2.072, "tauc_gap_ev": 4.329, "bulk_modulus_gpa": 65.866, "shear_modulus_gpa": 35.866, "electronic_dielectric_constant": 4.111, "hse06_gap_between_levels_at_gamma_ev": 4.483, "failures": [], "structure_from_the_learned_potential": {"cubic_cell_side_angstrom": 10.693, "positions_angstrom": {"La": [[8.146, 2.04, 6.015], [2.843, 0.388, 10.504], [4.395, 7.238, 9.122], [7.178, 1.834, 10.417], [5.234, 9.034, 1.916], [8.694, 8.064, 9.603]], "O": [[7.292, 6.075, 8.907], [0.797, 9.639, 0.665], [5.234, 5.88, 10.647], [5.004, 0.093, 9.512], [9.212, 1.138, 4.073], [10.511, 2.279, 6.581], [6.419, 2.477, 3.556], [5.89, 7.928, 5.191], [6.79, 10.478, 6.128], [10.679, 5.697, 6.421], [1.048, 2.405, 2.63], [7.895, 6.406, 5.964], [6.992, 7.636, 2.861], [0.173, 8.507, 5.282], [1.083, 0.228, 4.353], [8.716, 4.08, 7.466], [10.648, 4.916, 2.14], [1.334, 5.611, 4.259], [8.437, 8.973, 4.574], [9.734, 0.879, 1.38], [8.145, 6.194, 0.784], [10.411, 9.398, 2.939], [0.921, 4.071, 7.996], [9.344, 1.878, 8.959], [2.755, 4.938, 1.988], [2.776, 6.14, 7.261], [10.445, 9.842, 8.803], [2.774, 8.817, 4.731], [1.885, 7.598, 2.396], [5.985, 3.143, 8.822], [5.346, 5.99, 7.18], [3.301, 0.729, 5.422], [2.893, 10.304, 2.385], [2.206, 8.894, 9.264], [8.512, 3.26, 2.311], [5.373, 0.201, 4.163], [5.637, 0.788, 1.621], [2.777, 2.579, 0.409], [6.467, 3.809, 6.332], [5.372, 1.618, 6.686], [7.646, 10.45, 9.434], [0.432, 7.631, 7.759], [9.582, 6.601, 3.882], [6.173, 8.59, 10.496], [6.257, 8.693, 8.039], [2.026, 6.396, 9.854], [3.496, 8.347, 0.517], [3.948, 3.822, 7.03], [0.318, 3.857, 10.653], [10.07, 5.732, 9.233], [4.517, 6.984, 2.881], [8.463, 3.966, 10.238], [10.025, 3.926, 4.495], [3.84, 2.161, 3.206], [10.583, 7.145, 0.555], [8.738, 8.288, 7.196], [8.736, 9.097, 1.241], [1.647, 9.929, 6.962], [1.982, 3.122, 5.175], [4.346, 9.719, 6.607], [6.333, 3.748, 1.155], [6.78, 5.038, 3.525], [1.433, 1.242, 8.853], [9.572, 0.083, 6.478], [4.092, 5.606, 4.884]], "Si": [[10.538, 5.282, 3.703], [6.973, 3.724, 2.64], [6.205, 9.743, 9.324], [5.179, 0.243, 5.833], [5.363, 3.094, 7.335], [5.274, 1.417, 3.061], [10.101, 9.987, 1.431], [1.028, 9.056, 8.193], [2.875, 9.911, 5.916], [3.994, 5.376, 6.506]], "Ti": [[9.883, 5.468, 0.486], [2.812, 6.13, 3.249], [10.066, 10.142, 4.92], [10.622, 0.923, 8.069], [1.663, 3.601, 1.204], [5.778, 6.506, 4.069], [7.115, 8.681, 6.314], [8.69, 8.056, 2.999], [9.804, 7.248, 6.039], [1.756, 7.846, 0.35], [7.252, 5.328, 7.206], [1.755, 9.316, 3.269], [0.553, 3.815, 6.081], [1.111, 5.886, 8.264], [6.836, 5.21, 10.576], [2.303, 1.747, 4.096], [9.857, 2.154, 2.769], [9.77, 3.745, 8.943]]}}, "structure_relaxed_by_dft": {"cubic_cell_side_angstrom": 10.708, "positions_angstrom": {"La": [[8.12, 2.04, 6.014], [2.834, 0.393, 10.496], [4.382, 7.276, 9.128], [7.219, 1.871, 10.47], [5.251, 9.059, 1.877], [8.704, 8.078, 9.611]], "O": [[7.333, 6.085, 8.932], [0.8, 9.669, 0.68], [5.258, 5.92, 10.657], [4.933, 10.693, 9.509], [9.233, 1.15, 4.082], [10.472, 2.29, 6.627], [6.422, 2.484, 3.566], [5.936, 7.912, 5.218], [6.803, 10.493, 6.108], [10.703, 5.674, 6.449], [1.053, 2.416, 2.653], [7.945, 6.409, 6.006], [6.997, 7.656, 2.869], [0.156, 8.527, 5.307], [1.093, 0.218, 4.35], [8.712, 4.075, 7.503], [10.652, 4.935, 2.156], [1.34, 5.645, 4.275], [8.45, 9.002, 4.561], [9.736, 0.895, 1.4], [8.179, 6.247, 0.808], [10.426, 9.429, 2.948], [0.915, 4.062, 8.031], [9.376, 1.897, 9.033], [2.744, 4.983, 1.993], [2.78, 6.147, 7.275], [10.444, 9.844, 8.798], [2.76, 8.797, 4.694], [1.868, 7.616, 2.388], [5.977, 3.037, 8.807], [5.354, 5.993, 7.211], [3.321, 0.677, 5.396], [2.919, 10.324, 2.362], [2.183, 8.904, 9.282], [8.518, 3.279, 2.336], [5.391, 0.172, 4.123], [5.653, 0.816, 1.601], [2.766, 2.584, 0.431], [6.475, 3.813, 6.349], [5.366, 1.609, 6.618], [7.628, 10.522, 9.434], [0.433, 7.628, 7.768], [9.595, 6.619, 3.911], [6.234, 8.6, 10.499], [6.296, 8.71, 8.042], [2.03, 6.408, 9.859], [3.505, 8.338, 0.514], [3.954, 3.824, 7.022], [0.31, 3.86, 10.696], [10.105, 5.735, 9.261], [4.511, 7.03, 2.897], [8.479, 4.009, 10.278], [10.058, 3.927, 4.499], [3.843, 2.156, 3.223], [10.616, 7.157, 0.546], [8.771, 8.315, 7.204], [8.76, 9.108, 1.234], [1.673, 9.89, 6.948], [1.958, 3.092, 5.207], [4.373, 9.68, 6.573], [6.348, 3.8, 1.178], [6.799, 5.054, 3.561], [1.431, 1.209, 8.802], [9.562, 0.086, 6.484], [4.097, 5.637, 4.896]], "Si": [[10.557, 5.302, 3.723], [6.978, 3.743, 2.666], [6.216, 9.757, 9.327], [5.182, 0.215, 5.796], [5.356, 3.064, 7.318], [5.28, 1.419, 3.053], [10.109, 10.017, 1.438], [1.022, 9.065, 8.191], [2.893, 9.873, 5.895], [4.003, 5.386, 6.516]], "Ti": [[9.901, 5.47, 0.495], [2.807, 6.178, 3.26], [10.077, 10.159, 4.923], [10.595, 0.919, 8.088], [1.67, 3.62, 1.227], [5.782, 6.532, 4.066], [7.154, 8.699, 6.327], [8.701, 8.065, 2.994], [9.837, 7.248, 6.068], [1.749, 7.856, 0.343], [7.259, 5.338, 7.234], [1.764, 9.347, 3.23], [0.537, 3.801, 6.11], [1.116, 5.888, 8.278], [6.868, 5.27, 10.63], [2.299, 1.738, 4.105], [9.873, 2.178, 2.789], [9.79, 3.757, 8.958]]}}, "run_times": ["melt and quench on the learned potential PET-MAD-S 1.6 (with VASP's single points, to correct its pressure), 6 runs (96 to 102 atoms): 5,801 to 8,369 s each on 4 vCPUs (AMD EPYC).", "r²SCAN+rVV10 relaxation in VASP, 6 runs (96 to 102 atoms): 335 to 1,019 s each on 16 vCPUs (AMD EPYC, Intel Xeon).", "r²SCAN response to a field in VASP, 4 runs (96 to 102 atoms): 2,048 to 2,840 s each on 16 vCPUs (AMD EPYC).", "r²SCAN+rVV10 force constants in VASP, 4 runs (96 to 102 atoms): 704 to 1,010 s each on 16 vCPUs (AMD EPYC, Intel Xeon).", "r²SCAN+rVV10 elastic constants in VASP, 6 runs (96 to 102 atoms): 989 to 2,024 s each on 16 vCPUs (AMD EPYC, Intel Xeon).", "HSE06 levels in VASP, 4 runs (96 to 102 atoms): 222 to 363 s each on 16 vCPUs (AMD EPYC, Intel Xeon).", "r²SCAN optical spectrum in VASP, 4 runs (96 to 102 atoms): 572 to 1,169 s each on 16 vCPUs (AMD EPYC, Intel Xeon)."]}